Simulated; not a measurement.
{"formula": "Ca2PuTe3", "space_group": "Immm", "property": "magnetic ground state among collinear orders", "method": {"name": "r²SCAN+rVV10", "program": "dft", "known_error": "On compounds of Ce, Yb and the actinides in our tests, it told rightly whether a magnet has a net moment or is an antiferromagnet in 29 of 41, and gave moments to 30 of 43 that have no magnetic order."}, "notes": ["The moments are spins alone, and a site's is that within a sphere whose radius is about 0.4 of its atom's shortest bond.", "A label such as Te2 counts that element's sites, in the structure's order.", "The values with spin–orbit coupling rest on a further run, with no atom moved and the spins started along c. All the others leave it out. A small change in an actinide's spin doesn't show that the coupling matters little.", "A partly filled 5f shell has several states in r²SCAN, and a calculation can end in one that is up to 0.1 eV per atom above the lowest, with another gap and another ranking of the magnetic orders. In our tests, r²SCAN's volumes for metals with moments on plutonium ran from 6% too small to 10% too large.", "The moments on plutonium are the spins alone, without the orbital moment, which opposes the spin and is usually as large or larger. The real moments on plutonium, and their order, may be quite different, and in many such metals they vanish. With five 5f electrons plutonium's real moment is about 1 μB at most, and with six it is zero, so a larger spin here doesn't mean a larger real moment.", "DFT can miss strong correlation in the 5f bands of plutonium, so the real states at the Fermi level may be quite different.", "r²SCAN+rVV10 can give a metal moments that are too large, or that the real one lacks, and can choose the wrong order."], "caution": "Some of these results are doubtful; see the notes after them.", "structure": {"cell": {"a": 4.477, "b": 6.365, "c": 13.507}, "sites": [["Ca", "4i", 0, 0, 0.3337], ["Pu", "2a", 0, 0, 0], ["Te", "2d", 0.5, 0, 0.5], ["Te", "4j", 0.5, 0, 0.1686]], "relaxed_in": "r²SCAN+rVV10", "starting_structure": "a calculated one from the Alexandria database"}, "values": {"magnetic_order": "antiferromagnetic", "kind_of_order_is_decided_in_this_method": false, "net_moment_μB_per_formula_unit": 0.0, "site_moments_μB": {"Pu": [5.4, -5.4], "Te2": [0.03, -0.03]}, "with_spin_orbit": {"sizes_of_spin_moments_μB": {"Pu": 5.19}}, "without_it_on_the_same_k_points": {"sizes_of_spin_moments_μB": {"Pu": 5.4}}, "list_of_orders": [{"order": "the ground state's order (spins opposed in none of the Pu–Pu pairs at 4.48 Å, none at 6.37 Å and half at 7.79 Å)", "energy_meV_per_magnetic_atom": -3.3}, {"order": "spins opposed in none of the Pu–Pu pairs at 4.48 Å, none at 6.37 Å and all at 7.79 Å", "energy_meV_per_magnetic_atom": -0.5}, {"order": "parallel spins", "energy_meV_per_magnetic_atom": 0}, {"order": "spins opposed in none of the Pu–Pu pairs at 4.48 Å, all at 6.37 Å and half at 7.79 Å", "energy_meV_per_magnetic_atom": 2.1}]}, "ground_state": {"method": "r²SCAN+rVV10", "program": "dft", "energy_above_hull_meV_per_atom": 32}, "notes_on_the_results": {"notes": ["By their coarse meshes of k-points, the list's energies can be several meV off.", "The magnetic order is undecided, since the lowest states are too close to rank with confidence. One of them has a net moment of 6.0 μB per formula unit, and the values are for another. Spins are parallel out to 6.37 Å, and opposed in 1/3 of the Pu–Pu pairs at 7.79 Å and in none at 8.95 Å. The spins form (001) layers 6.8 Å apart, two up and two down. The pairs that Te bridges at over 140° are Pu–Te–Pu at 6.37 Å (180°), all parallel.", "This is the lowest state found from seven collinear starts. The list's distances and energies, per Pu, are from rougher runs with fewer k-points, on the structure relaxed from parallel spins. With the full k-points, and relaxed only where that promised a gain, this state lies 3.8 meV per Pu below parallel spins. Relaxing this order promised next to no gain, so its structure is the one to which the parallel start relaxed. The list leaves out further states, from +40 up.", "Spin–orbit coupling takes the ground state's density of states at the Fermi level from 0.30 to 0.54 per eV per atom. So large a change may come from a sharp peak, and is then unreliable."]}}